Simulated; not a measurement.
{"formula": "La4YSc3Se8", "space_group": "R-3m", "property": "relaxed structure and formation energy", "method": {"name": "r²SCAN", "program": "dft", "known_error": "On compounds other than oxides and halides in our tests, it missed measured formation enthalpies by 0.06 eV per atom and volumes by 1.6% on average. Its competing phases and elements may have used any of our builds. Put on one zero, their energies agreed within 0.13 meV per atom in nine of ten, but about one magnetic run in fifty ended in another state."}, "notes": ["A learned potential took the relaxation's first steps, and DFT finished it. No distortion of lower symmetry was looked for, except any that an order of spins or orbitals brings, so the crystal may be unstable against one.", "The hull is built from a list of measured and predicted phases of these elements, in the same method. Most of those were relaxed by a learned potential and then loosely by DFT, which in a few left the potential's cell as it was.", "In our tests the cohesive energies of 22 transition metals missed by 0.4 eV per atom on average, and a compound carries its elements' errors in proportion.", "The states at the Fermi level are averaged over about 0.1 eV.", "A label such as La1 counts that element's sites, in the structure's order.", "Our list of phases has no other structure of this formula, so none was compared."], "structure": {"cell": {"a": 8.124, "c": 20.73}, "sites": [["La", "3a", 0, 0, 0], ["La", "9e", 0.5, 0, 0], ["Y", "3b", 0, 0, 0.5], ["Sc", "9d", 0.5, 0, 0.5], ["Se", "6c", 0, 0, 0.2385], ["Se", "18h", 0.1628, 0.8372, 0.0934]], "relaxed_in": "r²SCAN", "before_relaxation": {"source": "a calculated one from the Alexandria database", "space_group": "R-3m", "cell": {"a": 8.148, "c": 20.666}, "sites": [["La", "3a", 0, 0, 0], ["La", "9e", 0.5, 0, 0], ["Y", "3b", 0, 0, 0.5], ["Sc", "9d", 0.5, 0, 0.5], ["Se", "6c", 0, 0, 0.2388], ["Se", "18h", 0.1627, 0.8373, 0.093]]}}, "values": {"formation_energy_eV_per_atom": -2.032, "energy_above_hull_meV_per_atom": 37, "cohesive_energy_eV_per_atom": 5.29, "band_gap_eV": 0.0, "states_at_fermi_level_per_eV_per_atom": 0.54, "unenhanced_sommerfeld_coefficient_mJ_per_K2_per_mol_of_atoms": 1.28, "density_g_per_cm3": 5.93, "volume_Å3_per_atom": 24.69, "magnetic_order": "none", "dimensions_of_bonding": 3, "is_polar": false, "nearest_neighbours_Å": {"Sc–Se": 2.77, "Y–Se": 2.84, "La–Se": 3.0}, "neighbours": {"La1": "6 Se at 3.00 Å [LaSe₆ octahedron, angles 83 to 97°]", "La2": "6 Se at 3.06 Å [LaSe₆ octahedron, angles 83 to 97°]", "Y": "6 Se at 2.84 Å [YSe₆ octahedron, angles 86 to 94°]", "Sc": "6 Se (4 at 2.77 and 2 at 2.78 Å) [ScSe₆ octahedron, angles 86 to 94°]", "Se1": "3 Sc at 2.78 Å and 3 La at 3.06 Å", "Se2": "2 Sc at 2.77 Å, 1 Y at 2.84 Å and 3 La (1 at 3.00 and 2 at 3.06 Å)"}, "lowest_mixture_of_other_formulas": [{"formula": "LaSe", "space_group": "Fm-3m", "share_of_atoms": 0.375, "formation_energy_eV_per_atom": -2.256, "structure_is_from": "the Materials Project"}, {"formula": "ScSe", "space_group": "P6_3/mmc", "share_of_atoms": 0.375, "formation_energy_eV_per_atom": -1.836, "structure_is_by_analogy": true}, {"formula": "LaYSe2", "space_group": "R-3m", "share_of_atoms": 0.25, "formation_energy_eV_per_atom": -2.138, "structure_is_by_analogy": true}], "energy_above_that_mixture_meV_per_atom": 37}, "notes_on_the_results": {"notes": ["Through its 6 Se, La1 shares edges with 6 La and 6 Sc, and corners with 6 Y. Through its 6 Se, La2 shares edges with 6 La, 2 Y and 4 Sc, and corners with 6 Sc. Through its 6 Se, Y shares edges with 6 La and 6 Sc, and corners with 6 La. Through its 6 Se, Sc shares edges with 6 La, 2 Y and 4 Sc, and corners with 6 La.", "The formation energy is relative to double hcp La, hcp Y (ferromagnetic in r²SCAN, unlike the real metal; the moments lower that metal by about 40 meV per Y atom), hcp Sc (ferromagnetic in r²SCAN, unlike the real metal; the moments lower that metal by about 40 meV per Sc atom) and trigonal Se.", "The ScSe in the mixture lies 33 meV per atom below a measured form, which is in space group Fm-3m (COD 1537916).", "No lower state came from starting with parallel or opposed spins."]}, "run_times": {"relaxation_and_ground_state": ["The learned potential PET-MAD, first guess at the structure, which DFT may not use (16 atoms): 10 s on 4 vCPUs (Intel Xeon).", "r²SCAN single point, 3 runs (16 atoms): from 23 s (108 k-points, light settings) to 31 s (3×3×3 k-mesh, spin-polarised) on 4 vCPUs (Intel Xeon), summing to 80 s.", "r²SCAN single point, 8 runs: from 6 s (16 atoms, 108 k-points, spin-polarised, light settings) to 88 s (32 atoms, 54 k-points, spin-polarised, light settings) on 16 vCPUs, summing to 3.4 min.", "r²SCAN relaxation (16 atoms, 5×5×5 k-mesh, 5 steps): 14 s on 16 vCPUs (Intel Xeon).", "r²SCAN single point with band energies (16 atoms, 5×5×5 k-mesh, bands at 65 k-points): 22 s on 16 vCPUs (Intel Xeon).", "Together these used 69 vCPU-minutes."]}}